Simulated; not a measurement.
{"formula": "BaH2S8", "space_group": "P-1", "property": "refractive index and optical absorption", "method": {"name": "r²SCAN+rVV10 by independent particles, moved to HSE06's gap, without excitons, local fields, phonons or spin–orbit coupling", "program": "dft", "known_error": "In our tests on 54 crystals with direct gaps over 1.2 eV, it missed the refractive index measured below the gap by 3% on average, while Abbe numbers were about a quarter too high, and absorption near the edge was often only half the measured."}, "notes": ["Local fields would lower the index and the absorption most for light polarised perpendicular to its layers. In our tests on four layered semiconductors, that index less the one within the layers was 0.2 to 0.6 too high, so a large birefringence may be half the real one, and a small one many times too small or of the wrong sign.", "The onsets share the error of HSE06's gap. In our tests on 150 semiconductors to which it gave 1 to 4 eV, HSE06 missed the measured gap by 0.3 eV on average, and was up to about 1 eV too narrow in ionic ones.", "Coordinates of k are in the reciprocal axes of the conventional cell.", "The remaining notes are on the crystal's structure and ground state.", "The gap in r²SCAN+rVV10 is typically 20 to 30% too narrow, by our tests."], "values": {"refractive_index_at_long_wavelengths": 2.22, "electronic_permittivity": 4.91, "refractive_index_at_589_nm": 2.33, "refractive_index_at_589_nm_by_polarisation": {"at 40° from a": 2.06, "at 47° from c": 2.38, "at 44° from c": 2.54}, "birefringence_at_long_wavelengths": 0.392, "birefringence_at_589_nm": 0.482, "abbe_number": 13, "onset_of_direct_absorption_at_1_per_μm_eV": 3.16, "onset_above_band_gap_eV": 0.2, "onset_of_direct_absorption_at_10_per_μm_eV": 3.61, "direct_absorption_at_589_nm_per_μm": 0, "efficiency_of_an_ideal_solar_cell_0.5_μm_thick_by_direct_absorption_percent": 2.8}, "structure": {"cell": {"a": 4.609, "b": 5.242, "c": 10.997, "alpha": 84.07, "beta": 80.76, "gamma": 74.1}, "sites": [["Ba", "1a", 0, 0, 0], ["H", "2i", 0.061, 0.9076, 0.6952], ["S", "2i", 0.163, 0.1583, 0.3506], ["S", "2i", 0.2424, 0.3253, 0.7429], ["S", "2i", 0.3988, 0.7729, 0.3963], ["S", "2i", 0.3969, 0.4011, 0.8985]], "relaxed_in": "r²SCAN+rVV10", "starting_structure": "a calculated one from the Alexandria database"}, "ground_state": {"method": "r²SCAN+rVV10", "program": "dft", "energy_above_hull_meV_per_atom": 76, "magnetic_order": "none"}, "notes_on_the_results": {"notes": ["Every transition is moved up by 0.80 eV, which makes the least direct gap 3.15 eV, as in HSE06. The band gap in HSE06 is 2.96 eV, and without phonons nothing is absorbed between the two.", "The transition across r²SCAN+rVV10's least direct gap, at a point near k = (0.11, 0.17, 0.3), is weak: its Kane energy 2|p|²/m is 0.33 eV, as a mean over polarisations. The first transition at that point whose mean Kane energy is 1 eV or more lies 1.71 eV higher.", "Some polarisation reaches 1 per μm at 3.15 eV, and at 3.43 eV all of them do, a spread of 0.28 eV. The first polarisation lies at 30° from b and the last at 38° from a, 85° apart.", "Up to 10 eV, the mean ε₂, smoothed by 0.1 eV, has peaks of 5.8 at 4.7 eV and 5.2 at 7.1 eV.", "Sunlight (AM1.5G) offers 2.1 mA/cm² above the band gap of 2.96 eV, of which a film 500 nm thick on a mirror, with no reflection at its front, absorbs 1.1 by direct transitions. With only the radiative loss of a perfect absorber with that gap, a film's efficiency would be 2.8%."]}, "run_times": {"this_property": ["HSE06 single point with band energies (11 atoms, 40 k-points, bands at 6 k-points): 15 s on 16 vCPUs (Intel Xeon).", "r²SCAN+rVV10 single point with independent-particle optics (11 atoms, 72 k-points, 83 bands, k·p interpolation between the k-points): 61 s on 4 vCPUs (Intel Xeon).", "r²SCAN+rVV10 single point with independent-particle optics (11 atoms, 72 k-points, 1 k-point for the optics, 24 empty bands): 45 s on 4 vCPUs (Intel Xeon).", "Together these used 11 vCPU-minutes."]}}